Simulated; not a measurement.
{"formula": "N3H13S2O8", "space_group": "C2/c", "property": "relaxed structure and formation energy", "method": {"name": "r²SCAN+rVV10", "program": "dft", "known_error": "On molecular and organic crystals with hydrogen in our tests, none with a Hubbard U, it put 14 formation energies 0.1 eV per atom below their measured enthalpies, and made volumes 5% too small, on average. Its competing phases and elements may have used any of our builds. Put on one zero, their energies agreed within 0.13 meV per atom in nine of ten, but about one magnetic run in fifty ended in another state."}, "notes": ["The hull is built from a list of measured and predicted phases of these elements, in the same method. Most of those were relaxed by a learned potential and then loosely by DFT, which in a few left the potential's cell as it was.", "The formation energy leaves out zero-point energy, which matters with so much hydrogen, and in our tests those of compounds rich in N–H bonds lay 0.06 to 0.19 eV per atom below their measured enthalpies.", "The cohesive energy is relative to free atoms, and not to free molecules.", "A label such as N1 counts that element's sites, in the structure's order.", "In a crystal of molecules, the gap in r²SCAN+rVV10 was typically 35 to 45% narrower than by G₀W₀ in our tests."], "values": {"formation_energy_eV_per_atom": -0.97, "energy_above_hull_meV_per_atom": 0, "cohesive_energy_eV_per_atom": 3.8, "band_gap_eV": 6.15, "gap_is_direct": false, "least_direct_gap_eV": 6.16, "density_g_per_cm3": 1.92, "volume_Å3_per_atom": 8.23, "magnetic_order": "none", "dimensions_of_bonding": 0, "is_polar": false, "nearest_neighbours_Å": {"N–H": 1.02, "H–O": 1.21, "S–O": 1.46}, "neighbours": {"N1 and N2": "4 H at 1.02 to 1.03 Å", "H1": "2 O at 1.21 Å (180° apart)", "H2, H4, H5, H6 and H7": "1 N at 1.03 Å, facing 1 O at 1.82 to 1.96 Å (N–H···O 155 to 174°)", "H3": "1 N at 1.02 Å, facing 1 O at 2.12 Å (N–H···O 143°)", "S": "4 O at 1.46 to 1.53 Å", "O1": "1 H at 1.21 Å and 1 S at 1.53 Å", "O2, O3 and O4": "1 S at 1.46 to 1.48 Å"}, "lowest_mixture_of_other_formulas": [{"formula": "(NH4)2SO4", "space_group": "Pna2_1", "share_of_atoms": 0.769, "formation_energy_eV_per_atom": -0.92, "structure_is_from": "the Materials Project"}, {"formula": "NH4(H2SO4)(HSO4)", "space_group": "P2_1/c", "share_of_atoms": 0.231, "formation_energy_eV_per_atom": -1.121, "structure_is_from": "the Materials Project"}], "energy_above_that_mixture_meV_per_atom": -3}, "measured": ["Measured: density 1.831 g/cm³.", "Measured: density 1.83 g/cm³ (letovicite, synthetic).", "Measured: formation enthalpy -2207 kJ/mol (298 K).", "Measured: formation enthalpy -2207 kJ/mol, or -0.8798 eV/atom (298 K).", "Measured: volume 8.65 Å³/atom (293 K, diffraction)."], "structure": {"cell": {"a": 15.307, "b": 5.698, "c": 9.961, "beta": 99.96}, "sites": [["N", "4e", 0, 0.2807, 0.25], ["N", "8f", 0.1937, 0.2928, 0.6468], ["H", "4a", 0, 0, 0], ["H", "8f", 0.0363, 0.3844, 0.324], ["H", "8f", 0.0445, 0.179, 0.2107], ["H", "8f", 0.1567, 0.3651, 0.561], ["H", "8f", 0.1875, 0.1126, 0.6422], ["H", "8f", 0.172, 0.3531, 0.7325], ["H", "8f", 0.2419, 0.1534, 0.3515], ["S", "8f", 0.1147, 0.2045, 0.9587], ["O", "8f", 0.0139, 0.1825, 0.9457], ["O", "8f", 0.1315, 0.4346, 0.8994], ["O", "8f", 0.1529, 0.1956, 0.1047], ["O", "8f", 0.1456, 0.0103, 0.8831]], "relaxed_in": "r²SCAN+rVV10", "before_relaxation": {"source": "a calculated one from the Materials Project", "space_group": "C2/c", "cell": {"a": 15.689, "b": 5.892, "c": 10.353, "beta": 100.32}, "sites": [["N", "4e", 0, 0.2767, 0.25], ["N", "8f", 0.1909, 0.2764, 0.6519], ["H", "4a", 0, 0, 0], ["H", "8f", 0.0322, 0.3785, 0.3248], ["H", "8f", 0.0463, 0.1778, 0.2179], ["H", "8f", 0.1585, 0.3886, 0.5838], ["H", "8f", 0.1741, 0.1091, 0.6243], ["H", "8f", 0.1749, 0.3052, 0.743], ["H", "8f", 0.2436, 0.1981, 0.3441], ["S", "8f", 0.1126, 0.2073, 0.9612], ["O", "8f", 0.0137, 0.1732, 0.9444], ["O", "8f", 0.125, 0.4327, 0.903], ["O", "8f", 0.148, 0.2023, 0.1043], ["O", "8f", 0.1495, 0.0225, 0.8923]]}}, "notes_on_the_results": {"notes": ["DFT reaches this structure both by itself and after a learned potential has taken the relaxation's first steps. No distortion of lower symmetry was looked for, except any that an order of spins or orbitals brings, so the crystal may be unstable against one.", "The strongest bonds, judged by their lengths, form separate HS₂O₈ and NH₄ groups, and the shortest contact between those is H–O at 1.82 Å. Between atoms other than H it is N–O at 2.80 Å.", "The formation energy is relative to N₂ molecules, H₂ molecules, orthorhombic S₈ and O₂ molecules.", "Another structure of this formula, in space group P-1, made of separate HSO₄, NH₄ and SO₄ groups, lies 4 meV per atom below the crystal, which counts as a tie, and has nearly the same volume.", "The relaxed crystal is itself among the listed phases, one from the Materials Project, and the Materials Project or the COD lists a sample in its space group.", "No moments survive from a start with parallel spins.", "The band gap is indirect, from a point near k = (0, 0.2, 0) to Γ. At their nearest, the two edges' k-points lie 0.22 Å⁻¹ apart. The least direct gap lies at Γ. Here k is in the reciprocal axes of the conventional cell."]}, "run_times": {"relaxation_and_ground_state": ["The learned potential PET-MAD, first guess at the structure, which DFT may not use (52 atoms): 28 s on 4 vCPUs (AMD EPYC).", "r²SCAN+rVV10 single point, 2 runs (52 atoms, 24 k-points, spin-polarised): 9 to 15 s each on 16 vCPUs.", "r²SCAN+rVV10 relaxation, 4 runs (52 atoms): from 14 s (16 k-points, 7 steps) to 24 s (16 k-points, 4 steps) on 16 vCPUs, summing to 78 s.", "r²SCAN+rVV10 single point with band energies, 2 runs (52 atoms, 24 k-points): 13 s (bands at 79 k-points) and 14 s (bands at 13 k-points) on 16 vCPUs.", "Together these used 36 vCPU-minutes."]}}